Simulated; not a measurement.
{"formula": "Ti7WN8", "space_group": "Fm-3m", "property": "dilute substitutional solute", "of": {"solute": "Cu"}, "method": {"name": "r²SCAN supercell, relaxed in a fixed cell and corrected for its strain", "program": "dft", "known_error": "In pure non-magnetic metals, plain r²SCAN missed 22 measured heats of solution by 0.13 eV on average and up to 0.5, 32 changes of volume by 0.6 Å³ and up to 3.8, with transition metals' the worst, and 18 bindings with a vacancy by 0.07 eV and up to 0.2, and all three heats at saturation were 0.3 to 0.7 eV too high; no compound was checked."}, "notes": ["One atom of Cu took the place of one of W or Ti or N in a supercell of 96 atoms that repeats every 10.4 Å, and the atoms were relaxed in the fixed cell. Each of five unlike sites was calculated.", "No site between the atoms was calculated. Each relaxation kept its starting symmetry, so a lower form with less would have been missed. Zero-point motion and the entropy of vibrations are left out.", "An element's sites are numbered in the order in which the structure lists them.", "The values leave out spin–orbit coupling."], "structure": {"cell": {"a": 8.484}, "sites": [["Ti", "4a", 0, 0, 0], ["Ti", "24d", 0, 0.25, 0.25], ["W", "4b", 0.5, 0.5, 0.5], ["N", "8c", 0.25, 0.25, 0.25], ["N", "24e", 0.247, 0, 0]], "relaxed_in": "r²SCAN", "starting_structure": "an ordered model of a disordered alloy, made by putting other elements into a structure from the Materials Project or the Crystallography Open Database and relaxing it with the learned potential PET-OMat"}, "values": {"heat_of_solution_from_its_element_eV": null, "heat_of_solution_at_saturation_eV": null, "change_of_volume_Å3_per_solute_atom": null}, "ground_state": {"method": "r²SCAN", "program": "dft", "energy_above_hull_meV_per_atom": 53, "magnetic_order": "none"}, "notes_on_the_results": {"notes": ["With the Cu on Ti1, a check fails. The crystal itself has a lower form, into which the defect lets it relax. With the atom put back, the supercell of 96 atoms relaxes to 3 meV per atom under the crystal, or 0.28 eV in all. There W has moved furthest, by 0.11 Å, and to within 0.1 Å the space group is C2/m. In a metal, so small a gain may come from the sampling of k-points. With the Cu on Ti2, a check fails. The crystal itself has a lower form, into which the defect lets it relax. With the atom put back, the supercell of 96 atoms relaxes to 3 meV per atom under the crystal, or 0.28 eV in all. There W has moved furthest, by 0.11 Å, and to within 0.1 Å the space group is C2/m. In a metal, so small a gain may come from the sampling of k-points. So the numbers below are only as calculated, and none counts as a value.", "Its heat of solution on W is 0.65 eV, counted from fcc Cu (space group Fm-3m). By these energies the host can't form from its gas at 1000 K and 1 bar, so that is in the growth that needs the least of it, with a chemical potential, counted from the element at 0 K, of 0.00 eV for W, in equilibrium with elemental W and solid TiN from the Materials Project. It would be 1.18 eV on Ti1, 1.44 eV on Ti2, 5.07 eV on N2 and 5.29 eV on N1. None of the compounds of Cu that were calculated would form first in that growth, so the heat at saturation is the same. The higher that is, the less dissolves. The host lies 53 meV per atom above its competing phases, which set the chemical potentials. Its own atoms' are on average that much higher, and one element's may be several times that, which would shift the heats.", "Relaxing moves the nearest atoms: 6 N by 0.04 Å outwards on average. By the cell's stress and the host's bulk modulus, each atom of Cu would shrink the crystal by 0.6 Å³, or 6% of a mean atom's volume. The Cu has next to no moment.", "With the Cu on N2, a check fails. The crystal itself has a lower form, into which the defect lets it relax. With the atom put back, the supercell of 96 atoms relaxes to 3 meV per atom under the crystal, or 0.29 eV in all. There W has moved furthest, by 0.12 Å, and to within 0.1 Å the space group is C2/m. In a metal, so small a gain may come from the sampling of k-points. With the Cu on N1, a check fails. The crystal itself has a lower form, into which the defect lets it relax. With the atom put back, the supercell of 96 atoms relaxes to 3 meV per atom under the crystal, or 0.28 eV in all. There W has moved furthest, by 0.12 Å, and to within 0.1 Å the space group is C2/m. In a metal, so small a gain may come from the sampling of k-points. That bears on no value, but does on any figure above for that site or pair."]}, "run_times": {"this_property": ["Choice of a supercell: 3 s on 16 vCPUs (Intel Xeon).", "r²SCAN single point, 3 runs (16 atoms, 1,080 k-points): 41 to 66 s each on 4 vCPUs (AMD EPYC), summing to 2.8 min.", "r²SCAN single point, 14 runs (96 atoms): from 76 s (3×3×3 k-mesh, spin-polarised) to 6.1 min (180 k-points) on 16 vCPUs (AMD EPYC), summing to 45 min.", "r²SCAN relaxation in a fixed cell, 10 runs (96 atoms, 3×3×3 k-mesh): from 58 s (6 steps) to 3.5 min (11 steps) on 16 vCPUs (AMD EPYC), summing to 19 min.", "Together these used 17 vCPU-hours.", "Its runs, timed or not, include those on the perfect crystal, but not any shared ones behind its elements' energies and its competing phases."]}}